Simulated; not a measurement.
{"step": "cyclo[CH(SiH3)CHCHCHCH]* → cyclo[CH(SiH2)CHCHCHCH]* + H*", "face": "Mo₃Si(110)", "about": "Part of a network of reactions for the thermal atomic layer deposition of Mo3Si on itself. The slab was cut from the crystal at rev-vdW-DF2's lattice (a = 4.891 Å), and is 6.7 Å thick, with its lowest 44% of atoms held and Si outermost. In rev-vdW-DF2 it had the lowest surface energy of 15 endings of 5 low-index faces that aren't polar, each in its smallest cell, at chemical potentials midway between those of the film's equilibria with its two neighbouring solids. In rev-vdW-DF2's tests of this slab with Cl, CO and an adatom, a finer k-mesh than the energies' moved an energy of adsorption by up to 0.008 eV (0.5%), a wider cell (where the site was the same) by 0.005 eV (0.3%), and more held layers by 0.05 eV (3.1%), where the percentages are of those energies' mean size.", "method": "Plane-wave PAW DFT in our DFT code. rev-vdW-DF2 made the structures and vibrations, from starts that learned potentials proposed, and r²SCAN+rVV10, optB88-vdW and RPBE are single points on those structures. optB88-vdW is close kin to rev-vdW-DF2, so their agreement shows little, and RPBE has no dispersion, so it binds large fragments too weakly. A star marks what is adsorbed. Each fragment is alone in its cell on a clean face, where a film that grows is crowded and rough. Energies are electronic, with no zero-point energy unless they say so. The slab is Mo48Si24, with its lowest 32 atoms held, in a cell of 1.35 nm² by 25 Å, with a dipole correction. Its k-mesh is 2×2 shifted for structures and 3×3 shifted for energies, which are extrapolated from a Gaussian smearing of 0.2 eV. Each energy had a search for lower electronic states. rev-vdW-DF2's also tested for a magnet, and the other methods have spin only where it found one. Wavenumbers are with the slab held still, so by the reduced mass the stretch of a bond to one of its atoms is too low, by up to about half where that atom is much the lighter. Reactants and products are each at their lowest found, and apart, from runs that aren't among those timed here. For a metal complex that any cycle doses, a whole silane, H2, O2, O3 and N2O, that is only among the forms in which it lands from the gas. Free molecules and solids were relaxed in rev-vdW-DF2 too, in cells and meshes of their own, and each method has one cutoff for them and the slab. Atoms count as bonded within 1.22 times the sum of their covalent radii plus 0.1 Å, and hollows of different stacking aren't told apart.", "search": "The learned potential PET-MAD began 18 scans and 40 guesses with the bonds half made, and refined the lowest, which it also tried at 24 other places. Another learned potential climbed from 32 copies of the lowest tops. DFT tried 4 of the lowest paths, and a lower one may exist. Moves between sites and conformers are taken to be faster than the step. One calculator jumped between all these structures, which is the likely cause of any warning on its trajectory's energy.", "known_errors": ["Against 15 barriers of small molecules on Ru, Rh, Ir and NiAl, derived from measurements (three are those of functionals that match molecular beams, one of them RPBE), the mean absolute error was 0.41 eV (46% of the mean size) in rev-vdW-DF2, 0.50 (55%) in r²SCAN+rVV10, 0.35 (39%) in optB88-vdW and 0.16 (18%) in RPBE. On average rev-vdW-DF2 put the 7 from the gas 0.56 eV (77%) too low, the 5 splittings on the surface 0.29 eV (31%) too low and the 3 recombinations 0.28 eV (22%) too high. In rev-vdW-DF2, 29 differences between them of over 0.2 eV (0.87 on average) were 58% off, and 86% had the right sign. So rev-vdW-DF2 missed our pass mark (0.2 eV and 25%, with differences under 50% off and 85% right in sign). RPBE met it. Trends between faces are barely tested. No measured case had a halogen, a precursor or a large ligand, or was on Mo or a silicide.", "A random 162 steps were searched again on PET-MAD alone, about three times as hard and from another seed. In rev-vdW-DF2 its top was over 0.1 eV lower (about 14% of a typical barrier) in 24, and that much higher in 11. Only 10 of the lower ones were converged saddles that lead to the products, and those were at most 0.5 eV lower.", "As a test of the program alone, VASP made r²SCAN+rVV10 single points on the same structures for 1099 steps of smaller fragments without spin. Its barriers differed from our DFT code's by a mean 0.004 eV (0.6% of their mean size), and by at most 0.03."], "outcome": "The top is a saddle that was converged on DFT's forces, with a negative curvature along its mode. DFT relaxations from its two sides gave the structures before and after it. Those could stop at 0.05 eV/Å, so either may be a shelf and no true minimum.", "top_above_the_reactants_eV": {"rev-vdW-DF2": 0.12, "r²SCAN+rVV10": 0.14, "optB88-vdW": 0.13, "RPBE": 0.13, "range": "0.02 eV, 15% of their mean size (0.02 eV without RPBE)"}, "top_above_the_free_molecule_eV": {"rev-vdW-DF2": -1.91, "r²SCAN+rVV10": -2.02, "optB88-vdW": -1.72, "RPBE": -0.51, "range": "1.51 eV, 98% of their mean size (0.30 eV without RPBE)", "signs": "agree"}, "reaction_energy_eV": {"rev-vdW-DF2": 0.16, "r²SCAN+rVV10": 0.2, "optB88-vdW": 0.18, "RPBE": 0.19, "range": "0.04 eV, 22% of their mean size (0.04 eV without RPBE)", "signs": "agree"}, "rates": {"about": "By transition-state theory, at kT/h over the highest in free energy of the top and the two sides, with no tunnelling, diffusion or count of equivalent paths. Where two fragments meet, a constant is per site, and is to be multiplied by both coverages. The adsorbate's atoms vibrate harmonically on a rigid slab, with imaginary modes and those under 50 cm⁻¹ raised to that, which understates the entropy of what is loosely bound.", "°C": [200, 300, 400], "forward": {"rev-vdW-DF2_zero_point_change_to_the_top_eV": -0.07, "rev-vdW-DF2_prefactor_over_the_top_at_300_°C_per_s": "1.1e+13", "log10_rate_constant_per_s": {"rev-vdW-DF2": [11.6, 11.9, 12.2], "r²SCAN+rVV10": [11.2, 11.6, 11.9], "optB88-vdW": [11.3, 11.7, 12.0], "RPBE": [11.2, 11.6, 11.9], "range": [0.4, 0.3, 0.3], "range_without_RPBE": [0.4, 0.3, 0.3]}}, "backward": "In every method its free energy only falls, so it's at the theory's ceiling of kT/h, about 1e13 per s.", "from_the_gas": {"about": "Of an ideal gas that is trapped at every collision, and then either leaves or takes this step, on 15 sites a nm².", "collisions_per_site_and_s_at_10_Pa": [8200.0, 7500.0, 6900.0], "log10_chance_per_collision": {"rev-vdW-DF2": [0.0, 0.0, 0.0], "r²SCAN+rVV10": [0.0, 0.0, 0.0], "optB88-vdW": [0.0, 0.0, 0.0], "RPBE": [-1.4, -2.1, -2.6], "range": [1.4, 2.1, 2.6], "range_without_RPBE": [0.0, 0.0, 0.0]}}}, "in_rev-vdW-DF2": {"apart": {"cyclo[CH(SiH3)CHCHCHCH]*": "Si to 2 Mo and 2 Si; H to 1 Mo (×2); C to 1 Mo; C to 1 Mo and 1 Si", "H*": "H to 3 Mo", "cyclo[CH(SiH2)CHCHCHCH]*": "Si to 2 Mo and 2 Si; H to 1 Mo; C to 1 Mo; C to 1 Mo and 1 Si"}, "along_the_path": {"before": {"eV_against_the_top_on_the_structures_mesh": -0.12, "parting_Si1–H2_Å": 1.73, "bonded": "Si to 2 Mo and 2 Si; H to 1 Mo (×2); C to 1 Mo; C to 1 Mo and 1 Si"}, "top": {"eV_against_the_top_on_the_structures_mesh": 0.0, "parting_Si1–H2_Å": 2.25, "bonded": "Si to 2 Mo and 2 Si; H to 1 Mo (×2); C to 1 Mo; C to 1 Mo and 1 Si"}, "after": {"eV_against_the_top_on_the_structures_mesh": -0.01, "parting_Si1–H2_Å": 2.5, "bonded": "Si to 2 Mo and 2 Si; H to 1 Mo and 1 Si; H to 1 Mo; C to 1 Mo; C to 1 Mo and 1 Si"}}, "at_the_top": {"bonds_to_the_slab_Å": {"Si1–Mo(s)": [2.53, 2.7], "Si1–Si(s)": [2.69, 2.81], "H2–Mo(s)": [1.79], "H3–Mo(s)": [1.85], "C11–Mo(s)": [2.25], "C13–Si(s)": [2.05], "C13–Mo(s)": [2.65]}, "own_bonds_Å": {"Si1–H3": 1.69, "Si1–H4": 1.5, "Si1–C5": 1.94, "C5–C7": 1.49, "C7–C9": 1.35, "C9–C11": 1.47, "C5–C13": 1.54, "C11–C13": 1.5}, "bader_charge_e": -1.04, "bader_charges_e": {"Si1": 1.65, "C5": -0.57, "C7": -0.05, "C9": -0.03, "C11": -0.2, "C13": -0.51}, "work_function_eV": {"clean": 4.7, "with_it": 4.32}, "d_band_centre_of_the_bonded_atoms_when_clean_eV": -0.28, "largest_move_of_a_slab_atom_Å": 0.26, "wavenumbers_cm-1": "425i 100 108 152 181 240 254 277 332 425 495 554 573 636 647 722 732 760 795 832 893 904 949 979 997 1016 1035 1088 1156 1196 1205 1253 1323 1428 1539 1597 2069 2911 2941 3011 3087 3109", "structure_Å": "Si1 0.00 0.00 1.64; H2 0.91 -1.98 1.06; H3 -0.46 1.62 1.44; H4 -1.04 -0.29 2.69; C5 1.66 0.12 2.63; H6 1.51 0.93 3.37; C7 2.02 -1.19 3.24; H8 1.36 -1.74 3.91; C9 3.21 -1.64 2.77; H10 3.68 -2.58 3.05; C11 3.82 -0.69 1.84; H12 4.86 -0.42 2.00; C13 2.86 0.46 1.72; H14 3.33 1.44 1.89; Mo(s) 0.36 -1.30 -0.50; Mo(s) -0.41 1.72 -0.41; Si(s) -2.05 -0.42 -0.06; Si(s) 2.00 1.02 -0.05; Mo(s) 3.62 -0.95 -0.39"}}, "notes": ["In rev-vdW-DF2, r²SCAN+rVV10, optB88-vdW, RPBE the top lies below the reactants or the products, so the barrier is only the rise to the higher of those."], "run_times": ["a search for a fragment's poses with the learned potential PET-MAD (86 atoms): 1,007 s on 16 vCPUs (AMD EPYC).", "a search for a step's saddles with the learned potential PET-MAD (86 atoms): 763 s on 16 vCPUs (AMD EPYC).", "rev-vdW-DF2 search for a saddle and its ends in our DFT code, with the learned potential PET-MAD choosing the steps, 2 runs (86 atoms): 327 to 577 s each on 16 vCPUs (AMD EPYC, Intel Xeon).", "rev-vdW-DF2 relaxation of a slab in our DFT code (72 atoms): 31 s on 16 vCPUs (AMD EPYC).", "rev-vdW-DF2 single point on a slab in our DFT code, with a search for lower electronic states, 3 runs (72 to 86 atoms): 15 to 302 s each on 16 vCPUs (AMD EPYC).", "r²SCAN+rVV10 single point on a slab in our DFT code, with a search for lower electronic states, 2 runs (72 to 86 atoms): 108 to 157 s each on 16 vCPUs (AMD EPYC).", "optB88-vdW single point on a slab in our DFT code, with a search for lower electronic states, 2 runs (72 to 86 atoms): 43 to 81 s each on 16 vCPUs (AMD EPYC).", "RPBE single point on a slab in our DFT code, with a search for lower electronic states, 2 runs (72 to 86 atoms): 35 to 156 s each on 16 vCPUs (AMD EPYC, Intel Xeon).", "searches for saddles and their ends with a learned potential, and not DFT (86 atoms): 23 s on one shared H100.", "rev-vdW-DF2 force constants of an adsorbate by finite differences in our DFT code, 3 runs (86 atoms): 371 to 534 s each on 16 vCPUs (AMD EPYC)."]}